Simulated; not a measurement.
{"formula": "Nb5AlSn2", "space_group": "I4/mcm", "property": "Mössbauer parameters", "of": {"nucleus": "119Sn"}, "method": {"name": "r²SCAN", "program": "dft", "known_error": "In our tests its isomer shifts missed 27 measured ones by 0.12 mm/s on average, and its splittings were typically a quarter off, and too large for tin(II)."}, "notes": ["The parameters are for atoms at rest. Velocities are for the γ ray of 23.87 keV. The splitting has the sign of eQVzz, for the excited level's tabulated quadrupole moment Q of −132 mb (Stone, IAEA, INDC(NDS)-0833, 2021).", "The isomer shift is against CaSnO₃ or SnO₂, from the density at the nucleus by a straight line that is fitted to the measured shifts of 27 sites. How well it ranks similar crystals hasn't been tested.", "Spin–orbit coupling is left out, which can move the gradients at and beside Sn. In our tests it moved some heavy elements' by next to nothing, and Bi's in Bi₂Se₃ by over half."], "values": {"sites": {"Sn": {"isomer_shift_mm_per_s": 1.56, "quadrupole_splitting_mm_per_s": -0.89, "Vzz_1e21_V_per_m2": 10.7, "asymmetry": 0.01, "Vzz_axis": "along c"}}}, "structure": {"cell": {"a": 10.691, "c": 5.169}, "sites": [["Nb", "4b", 0, 0.5, 0.25], ["Nb", "16k", 0.0715, 0.2175, 0], ["Al", "4a", 0, 0, 0.25], ["Sn", "8h", 0.1683, 0.6683, 0]], "relaxed_in": "r²SCAN", "starting_structure": "a calculated one from the Materials Cloud three-dimensional crystals database, as copied in the data set Massive Atomic Diversity"}, "ground_state": {"method": "r²SCAN", "program": "dft", "energy_above_hull_meV_per_atom": 0, "magnetic_order": "none"}, "notes_on_the_results": {"notes": ["By Löwdin's projections, Sn's valence shell holds 1.22 s and 2.96 p electrons, of which the p orbital along the axis of Vzz holds 0.95 electrons, and the two across it 1.01 each on average. These counts move charge from anions to cations, so they compare only between sites with like neighbours, and to about 0.03 electron. In our tests an imbalance of under 0.2 electron followed the gradient poorly. In a few test crystals an s electron was worth about +3.6 mm/s of shift, and a p electron −0.4."]}, "run_times": {"this_property": ["r²SCAN single point with electric field gradients (16 atoms, 648 k-points): 11 s on 16 vCPUs (AMD EPYC).", "r²SCAN single point with electric field gradients (16 atoms, 320 k-points): 17 s on 4 vCPUs (AMD EPYC).", "r²SCAN single point (16 atoms, 320 k-points): 30 s on 4 vCPUs (AMD EPYC).", "Together these used 6.1 vCPU-minutes."]}}